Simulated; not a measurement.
{"formula": "UTeO6", "space_group": "P2_1/c", "property": "relaxed structure and formation energy", "method": {"name": "r²SCAN", "program": "dft", "known_error": "On compounds of Pa to Cm in our tests, with or without rVV10, it missed over 50 measured formation enthalpies by 0.07 to 0.08 eV per atom and 147 volumes by 2.2% on average. Its competing phases and elements may have used any of our builds. Put on one zero, their energies agreed within 0.13 meV per atom in nine of ten, but about one magnetic run in fifty ended in another state."}, "notes": ["A learned potential took the relaxation's first steps, and DFT finished it. No distortion of lower symmetry was looked for, except any that an order of spins or orbitals brings, so the crystal may be unstable against one.", "The values with spin–orbit coupling rest on a further run, with no atom moved. All the others leave it out. With Pa to Cm we haven't tested the coupling's effect on the formation energy against measurement, and it can differ much between functionals and between programs.", "The hull is built from a list of measured and predicted phases of these elements, in the same method. Most of those were relaxed by a learned potential and then loosely by DFT, which in a few left the potential's cell as it was.", "In our tests the cohesive energies of Th to Cm missed by up to 1 eV per atom.", "A label such as O1 counts that element's sites, in the structure's order.", "The formation energy is relative to α-U, trigonal Te and O₂ molecules.", "Our list of phases has no other structure of this formula, so none was compared.", "Uranium has no stable isotope, so this crystal is radioactive.", "Where empty 5f levels set the gap, that in r²SCAN can be far narrower than a hybrid functional's, and we haven't tested it against measurement.", "With spin–orbit coupling a gap in r²SCAN is usually too narrow, so it needn't be nearer the real one than the gap without."], "values": {"formation_energy_eV_per_atom": -2.096, "energy_above_hull_meV_per_atom": 0, "cohesive_energy_eV_per_atom": 5.19, "band_gap_eV": 1.98, "gap_is_direct": true, "least_direct_gap_eV": 1.98, "density_g_per_cm3": 6.52, "volume_Å3_per_atom": 14.7, "magnetic_order": "none", "formation_energy_with_spin_orbit_eV_per_atom": -2.12, "band_gap_with_spin_orbit_eV": 1.73, "least_direct_gap_with_spin_orbit_eV": 1.73, "dimensions_of_bonding": 3, "is_polar": false, "nearest_neighbours_Å": {"Te–O": 1.91, "U–O": 2.07}, "neighbours": {"U": "6 O at 2.07 Å [UO₆ octahedron]", "Te": "6 O (2 at 1.91 and 4 at 1.92 Å) [TeO₆ octahedron]", "O1": "1 Te at 1.92 Å and 1 U at 2.07 Å", "O2": "1 Te at 1.92 Å and 1 U at 2.07 Å", "O3": "1 Te at 1.91 Å and 1 U at 2.07 Å"}, "lowest_mixture_of_other_formulas": [{"formula": "TeO3", "space_group": "R-3c", "share_of_atoms": 0.5, "formation_energy_eV_per_atom": -0.932, "structure_is_from": "the Materials Project"}, {"formula": "UO3", "space_group": "I4/mmm", "share_of_atoms": 0.5, "formation_energy_eV_per_atom": -3.24, "structure_is_from": "our own calculations"}], "energy_above_that_mixture_meV_per_atom": -10}, "structure": {"cell": {"a": 5.434, "b": 5.569, "c": 9.481, "beta": 124.93}, "sites": [["U", "2a", 0, 0, 0], ["Te", "2d", 0.5, 0, 0.5], ["O", "4e", 0.1803, 0.0108, 0.2601], ["O", "4e", 0.2626, 0.7047, 0.0401], ["O", "4e", 0.3374, 0.2244, 0.0395]], "relaxed_in": "r²SCAN", "before_relaxation": {"source": "a guess, made by putting other elements into another crystal's structure, and relaxing or resizing it with learned potentials", "space_group": "P2_1/c", "cell": {"a": 5.562, "b": 5.614, "c": 9.657, "beta": 125.14}, "sites": [["U", "2a", 0, 0, 0], ["Te", "2d", 0.5, 0, 0.5], ["O", "4e", 0.2245, 0.0018, 0.2598], ["O", "4e", 0.2608, 0.7235, 0.0179], ["O", "4e", 0.2938, 0.2434, 0.0175]]}}, "notes_on_the_results": {"notes": ["Through its 6 O, U shares corners with 6 Te. Through its 6 O, Te shares corners with 6 U.", "No moments survive from a start with parallel spins.", "The band gap is direct, at the zone-boundary point k = (0.5, 0, 0). The conduction bands are as low at Γ, to within 0.01 eV. Here k is in the reciprocal axes of the conventional cell."]}, "run_times": {"relaxation_and_ground_state": ["The learned potential PET-OMat, first guess at the structure, which DFT may not use (16 atoms): 13 s on 4 vCPUs (AMD EPYC).", "r²SCAN single point, 2 runs (16 atoms): 9 s (24 k-points) and 18 s (36 k-points, spin-polarised) on 4 vCPUs (AMD EPYC).", "r²SCAN single point (16 atoms, 168 k-points): 8 s on 16 vCPUs (AMD EPYC).", "r²SCAN relaxation (16 atoms, 36 k-points, 8 steps): 32 s on 16 vCPUs (AMD EPYC).", "r²SCAN single point with band energies (16 atoms, 36 k-points, bands at 96 k-points): 9 s on 16 vCPUs (AMD EPYC).", "r²SCAN single point with band energies (16 atoms, 36 k-points, bands at 33 k-points): 21 s on 4 vCPUs (AMD EPYC).", "r²SCAN+SOC single point with band energies, 2 runs (16 atoms, 24 k-points): 10 s (bands at 14 k-points) and 10 s (with a search for the band edges over many further k-points) on 16 vCPUs (AMD EPYC).", "Together these used 22 vCPU-minutes."]}}